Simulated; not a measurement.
{"formula": "Ba2BiRuO6", "space_group": "Fm-3m", "property": "phonon spectrum", "method": {"name": "harmonic phonons by finite displacements in r²SCAN", "program": "Our DFT code for the forces and phonopy 4.13 for the interpolation, with our own scripts for the force constants and sums", "known_error": "In our tests of r²SCAN, 11 of 136 crystals with a measured structure had an imaginary mode, and in 7 crystals whose lowest mode was at 20i to 73i cm⁻¹, VASP's lay within 9 cm⁻¹ of it."}, "notes": ["The force constants are from frozen waves at 4 distinct wavevectors, on a superlattice that is at least 12 Å across.", "Its magnetic state has less symmetry than its space group, as has any distortion that comes with it, which can split modes, and where it makes two kinds of one named point, the softer is listed.", "The LO–TO splitting is from Born charges and ε∞ found by perturbation theory in our DFT code with PBEsol+U, on the crystal as relaxed in PBEsol+U, with a U of 3.5 eV on Ru, so the longitudinal modes and the highest frequency are less sure than the rest.", "The zone's boundary is listed only where a wave doubles the cell.", "The dispersion's lines are in the reciprocal axes of the conventional cell, and run from Γ up to the wave that doubles the primitive cell. A point with * is interpolated, which is least sure for the lowest branches, and can make a real mode imaginary. At ζ = 0 the longitudinal modes have their shift for that direction. The moments make some equivalent directions unlike. Each line is only one of those, and its indices don't say which.", "A negative frequency is an imaginary one.", "The vibrations are calculated without spin–orbit coupling, which can shift them with such heavy atoms.", "The remaining notes are on the crystal's structure and ground state.", "With spin–orbit coupling a gap in r²SCAN is usually too narrow, so it needn't be nearer the real one than the gap without.", "The magnetic orders were compared without spin–orbit coupling, which is strong on Ru, and can change which is lowest.", "r²SCAN can choose the wrong magnetic order, or give one to a crystal that really has none."], "caution": "Some of these results are doubtful; see the notes after them.", "structure": {"cell": {"a": 8.487}, "sites": [["Ba", "8c", 0.25, 0.25, 0.25], ["Bi", "4a", 0, 0, 0], ["Ru", "4b", 0.5, 0.5, 0.5], ["O", "24e", 0.2691, 0, 0]], "relaxed_in": "r²SCAN", "starting_structure": "a calculated one from the Alexandria database"}, "values": {"has_imaginary_modes": true, "most_imaginary_frequency_cm-1": -87, "most_imaginary_at": "Γ", "highest_frequency_cm-1": 709, "optical_frequencies_at_gamma_cm-1": [-87, -87, -85, 85, 86, 86, 90, 90, 90, 114, 114, 114, 185, 185, 194, 306, 306, 306, 320, 323, 323, 378, 378, 379, 527, 529, 707], "frequencies_at_zone_boundary_cm-1": {"X": [-55, 57, 58, 68, 69, 70, 90, 96, 97, 103, 104, 123, 134, 135, 139, 208, 211, 216, 289, 289, 323, 323, 362, 368, 375, 376, 387, 535, 634, 698], "L": [46, 57, 57, 68, 76, 76, 77, 78, 79, 126, 126, 137, 137, 151, 173, 185, 224, 231, 303, 305, 306, 309, 345, 364, 452, 454, 530, 530, 675, 691]}, "dispersion_cm-1": {"(ζ, 0, 0)": {"ζ = 0": [-87, -87, -85, 0, 0, 0, 85, 86, 90, 90, 90, 99, 114, 114, 185, 185, 194, 212, 306, 306, 312, 320, 323, 323, 378, 379, 527, 529, 611, 707], "ζ = 1/2*": [-72, 47, 49, 49, 51, 80, 80, 80, 88, 100, 100, 115, 127, 128, 172, 200, 201, 203, 297, 297, 325, 328, 340, 343, 394, 394, 466, 547, 656, 705], "ζ = 1": [-55, 57, 58, 68, 69, 70, 90, 96, 97, 103, 104, 123, 134, 135, 139, 208, 211, 216, 289, 289, 323, 323, 362, 368, 375, 376, 387, 535, 634, 698]}, "(ζ, ζ, 0)": {"ζ = 0": [-87, -87, -85, 0, 0, 0, 85, 86, 90, 90, 90, 99, 114, 114, 185, 185, 194, 212, 306, 306, 312, 320, 323, 323, 378, 379, 527, 529, 611, 707], "ζ = 1/2*": [50, 54, 55, 68, 72, 73, 75, 79, 90, 109, 119, 132, 133, 146, 175, 193, 212, 224, 301, 305, 308, 310, 350, 361, 409, 433, 509, 516, 666, 696], "ζ = 1": [-52, 58, 58, 68, 70, 70, 89, 97, 97, 102, 102, 122, 133, 139, 139, 206, 206, 219, 289, 289, 319, 319, 359, 368, 374, 374, 380, 533, 634, 696]}, "(ζ, ζ, ζ)": {"ζ = 0": [-87, -87, -85, 0, 0, 0, 85, 86, 90, 90, 90, 99, 114, 114, 185, 185, 194, 212, 306, 306, 312, 320, 323, 323, 378, 379, 527, 529, 611, 707], "ζ = 1/4*": [-56, -39, -37, 46, 46, 72, 83, 84, 85, 102, 103, 107, 136, 136, 182, 204, 206, 211, 301, 302, 318, 320, 326, 346, 407, 408, 534, 536, 634, 708], "ζ = 1/2": [46, 57, 57, 68, 76, 76, 77, 78, 79, 126, 126, 137, 137, 151, 173, 185, 224, 231, 303, 305, 306, 309, 345, 364, 452, 454, 530, 530, 675, 691]}}, "density_of_states": {"bin_width_cm-1": 40, "percent_of_modes": [1, 19, 14, 11, 5, 7, 0, 12, 5, 5, 5, 1, 2, 3, 0, 0, 3, 3], "percent_imaginary": 2.3}, "mean_frequency_cm-1": null, "zero_point_energy_meV_per_atom": null, "vibrational_entropy_J_per_K_mol_atoms": null, "isochoric_heat_capacity_J_per_K_mol_atoms": null}, "ground_state": {"method": "r²SCAN", "program": "our DFT code", "energy_above_hull_meV_per_atom": 0, "magnetic_order": "antiferromagnetic"}, "notes_on_the_results": {"notes": ["There are imaginary modes at 3 of the 4 wavevectors that were calculated. The lowest calculated mode is 87i cm⁻¹ at Γ. It has 100% of its kinetic energy on O. O moves furthest. So the crystal would distort at 0 K, unless zero-point motion prevents it. Heat can make such a structure stable, which harmonic phonons can't show.", "The optical frequencies at Γ are without the shift of the longitudinal modes, which takes none above the highest.", "The sums over the modes don't count as values, since they need every mode to be real. With every imaginary mode, which is 2.3% of all, taken as a real one of the same size, the sums over the zone give a mean frequency of 239 cm⁻¹, a zero-point energy of 44.4 meV per atom, and at 298 K an entropy of 30.9 and a heat capacity of 21.6 J/(K·mol of atoms). The lowest gap in the spectrum runs from 231 to 289 cm⁻¹.", "The forces are those of its calculated antiferromagnetic order at 0 K.", "The remaining notes are on the crystal's structure and ground state.", "Without a U, the gap in r²SCAN of a compound with moments on an open d shell can be several times too narrow."]}, "run_times": {"this_property": ["Our DFT code, r²SCAN single point, 30 runs (spin-polarised): from 19 s (20 atoms, 256 k-points) to 2.6 min (40 atoms, 128 k-points) on 16 vCPUs, summing to 39 min.", "Our DFT code, PBEsol+U single point, 2 runs (20 atoms, spin-polarised): 13 s (36 k-points) and 25 s (150 k-points) on 4 vCPUs (AMD EPYC).", "Our DFT code, PBEsol+U single point (20 atoms, 256 k-points, spin-polarised): 12 s on 16 vCPUs (AMD EPYC).", "Our DFT code, PBEsol+U relaxation (20 atoms, 36 k-points, spin-polarised, 5 steps): 21 s on 4 vCPUs (AMD EPYC).", "Our DFT code, PBEsol+U relaxation (20 atoms, 64 k-points, spin-polarised, 3 steps): 12 s on 16 vCPUs (AMD EPYC).", "Our DFT code, PBEsol+U single point with band energies, 2 runs (20 atoms, 150 k-points, spin-polarised): 16 s (bands at 15 k-points) and 21 s (bands at 68 k-points) on 16 vCPUs (AMD EPYC).", "Our DFT code, PBEsol+U DFPT permittivity and Born charges with their ground state (20 atoms, 150 k-points, further k-points of its own for the field's response, spin-polarised): 3.0 min on 16 vCPUs (AMD EPYC).", "phonopy, phonon spectrum and thermal properties from given force constants (10 atoms): 3 s on 4 vCPUs (AMD EPYC).", "phonopy, phonon density of states from given force constants (10 atoms): 2 s on 4 vCPUs (AMD EPYC).", "phonopy, phonon dispersion from given force constants (10 atoms): 1 s on 4 vCPUs (AMD EPYC).", "Together these used 12 vCPU-hours."]}}